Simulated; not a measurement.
{"property": "how strain changes a point defect's energies", "host": "θ-phase CuAl2", "formula": "CuAl2", "defect": "Rh on a site of Al", "symbol": "Rh_Al", "method": "Plane-wave PAW DFT, in a supercell of 96 sites with 6×6×6 k-points, Methfessel–Paxton smearing of 0.2 eV and the defect's own symmetry, at 0 K and without vibrations, dispersion or spin–orbit coupling. It started on that site and was rattled and relaxed, and no other site was searched. PBEsol relaxed the atoms to 0.005 eV/Å without strain, and to 0.01 at each strain of the series. r²SCAN and RPBE each moved the atoms again, without strain. Each method has its own lattice and elastic constants, and its cutoff's middle is 390 eV in PBEsol, 450 eV in r²SCAN and 390 eV in RPBE. Each relaxed cell was searched for lower electronic states of that symmetry. A strained one starts from the unstrained structure and magnetic order, so another form may come lower under strain. Dipoles come from the stress less the perfect supercell's, averaged over the defect's own symmetry.", "known_error": "On about 4×4×4 k-points the main method (PBEsol, or RPBE in Fe, Co and Ni) missed 63 measured volumes of solutes and vacancies in elemental metals by just over 25% of their mean size on average, with every clear sign right, which narrowly fails a mark that was set beforehand. It was worst in iron and for both vacancies that were checked, whose contractions came out about twice the measured ones. No compound was checked. The series' departures from straight lines depend on the k-mesh, and are unsure.", "definitions": "Strain and stress are positive in tension. The conventional cell's a lies along x and its b in the plane of x and y, and tensors are listed as xx, yy, zz, yz, xz and xy. The elastic dipole is minus the formation energy's slope in the strain, with the atoms' chemical potentials fixed. The relaxation volume is that energy's slope in the pressure, where 1 Å³ is 6.24 meV/GPa. It's the crystal's change of volume at a fixed number of sites. An atom's listed neighbours are only its nearest, and may leave out bonds that are over about a tenth longer. Under biaxial strain the crystal is a film on the named plane with a free face, and under uniaxial stress a bar along the named direction with free sides, both by linear elasticity.", "notes": ["In this host the slopes under biaxial strain or uniaxial stress may depend on the k-mesh. In three of eight repeats on a finer k-mesh in non-cubic metals, a single defect's slope under biaxial strain or uniaxial stress moved by 12 to 17%, while its volume held."], "host_crystal": {"space_group": "I4/mcm", "a_b_c_Å": {"PBEsol": [5.999, 5.999, 4.818], "r²SCAN": [6.001, 6.001, 4.8], "RPBE": [6.107, 6.107, 4.913]}, "volume_per_atom_Å3": {"PBEsol": 14.45, "r²SCAN": 14.4, "RPBE": 15.27}, "bulk_modulus_GPa": {"PBEsol": 109, "r²SCAN": 114, "RPBE": 94}, "elastic_constants_in_PBEsol_GPa": {"C11": 186, "C12": 78, "C13": 65, "C33": 194, "C44": 33, "C66": 54}}, "structure_in_PBEsol": {"point_group_within_0.04_Å": "mm2", "in_words": "One Rh has 1 Al at 2.47 Å and 4 Cu at 2.70 Å, and lies 0.19 Å from a site of Al, which in the perfect crystal has 5 neighbours at a mean 2.59 Å.", "nearest_atoms_Å": ["Rh 0.00 0.00 0.00", "Al -1.75 -1.75 0.00", "Cu -0.87 2.25 1.20", "Cu -0.87 2.25 -1.20", "Cu 2.25 -0.87 -1.20", "Cu 2.25 -0.87 1.20"]}, "Bader_charges_and_volumes_in_PBEsol": "Rh -1.42 e and 21.8 Å³; the perfect host's Al +0.90 e and 11.9 Å³; the perfect host's Cu -1.81 e and 19.5 Å³", "elastic_dipole_eV": {"PBEsol": [-1.3, -1.3, -8.5, 0.0, 0.0, -0.8], "r²SCAN": [-0.8, -0.8, -8.8, 0.0, 0.0, -0.7], "RPBE": [-0.8, -0.8, -7.5, 0.0, 0.0, -0.7]}, "relaxation_volume_Å3": {"PBEsol": -5.6, "r²SCAN": -4.9, "RPBE": -5.2}, "slopes_of_the_formation_energy": {"meV_per_%_of_biaxial_strain": {"(0 0 1)": {"PBEsol": -31, "r²SCAN": -44, "RPBE": -33}}, "meV_per_%_of_strain_under_uniaxial_stress": {"[1 0 0]": {"PBEsol": -10, "r²SCAN": -14, "RPBE": -10}}}, "agreement_of_the_methods": "Each of the defect's volumes and slopes has 3 methods. Of the 3 that aren't close to zero, they agree on every sign, and their range is a median 27% of the largest size.", "series_in_PBEsol": {"hydrostatic_pressure": {"volume_change_%": [-1.5, 0.0, 1.5], "pressure_GPa": [1.69, 0.0, -1.58], "defect": {"change_in_formation_energy_meV": [-57, 0, 56], "mean_distance_from_Rh_to_its_1_nearest_Al_Å": [2.461, 2.468, 2.475]}}, "biaxial_strain_on_(0 0 1)": {"strain_%": [-2.0, -1.0, 0.0, 1.0, 2.0], "stress_GPa": [-4.53, -2.26, 0.0, 2.13, 4.16], "volume_change_per_unit_strain": 1.33, "defect": {"change_in_formation_energy_meV": [23, 21, 0, -44, -116], "mean_distance_from_Rh_to_its_1_nearest_Al_Å": [2.475, 2.472, 2.468, 2.467, 2.471]}}, "uniaxial_stress_along_[1 0 0]": {"strain_%": [-1.0, 0.0, 1.0], "stress_GPa": [-1.43, 0.0, 1.45], "volume_change_per_unit_strain": 0.44, "defect": {"change_in_formation_energy_meV": [3, 0, -18], "mean_distance_from_Rh_to_its_1_nearest_Al_Å": [2.468, 2.468, 2.467]}}}, "run_times": ["PBEsol relaxation, in the DFT code (96 atoms): 16 s on 32 vCPUs (AMD EPYC).", "PBEsol relaxation and search for lower states of the perfect supercell, in the DFT code (96 atoms): 37 s on 32 vCPUs (AMD EPYC).", "PBEsol relaxation and search for lower states, in the DFT code (96 atoms): 187 s on 32 vCPUs (AMD EPYC).", "PBEsol relaxations and searches for lower states under strain of the perfect supercell, in the DFT code, 3 runs (96 atoms): 70 to 139 s each on 32 vCPUs (AMD EPYC).", "PBEsol relaxations and searches for lower states under strain, in the DFT code, 3 runs (96 atoms): 1,001 to 2,455 s each on 32 vCPUs (Intel Xeon).", "r²SCAN relaxation and search for lower states of the perfect supercell, in the DFT code (96 atoms): 51 s on 32 vCPUs (AMD EPYC).", "r²SCAN relaxation and search for lower states, in the DFT code (96 atoms): 404 s on 32 vCPUs (Intel Xeon).", "RPBE relaxation and search for lower states of the perfect supercell, in the DFT code (96 atoms): 33 s on 32 vCPUs (AMD EPYC).", "RPBE relaxation and search for lower states, in the DFT code (96 atoms): 167 s on 32 vCPUs (AMD EPYC)."]}